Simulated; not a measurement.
{"formula": "CaMgSi2O6", "space_group": "C2/c", "property": "relaxed structure and ground state", "method": {"name": "revPBE+D3", "program": "dft", "in_general": "The crystal is relaxed with density functional theory in a plane-wave PAW code, using revPBE+D3, with spin. That is revPBE, a GGA functional, with the D3(BJ) correction for dispersion forces. DFT starts from a learned potential's guess (PET-MAD or PET-OMat) where that lies near the starting structure, and from the starting structure too where the guess goes far. A few collinear magnetic orders are tried wherever a moment survives, and the relaxation keeps the starting symmetry unless such an order lowers it. All this is at 0 K, for perfectly ordered crystals, without zero-point energy, spin–orbit coupling or a Hubbard U."}, "structure": {"cell": {"a": 9.772, "b": 8.908, "c": 5.263, "beta": 105.64}, "sites": [["Ca", "4e", 0, 0.1978, 0.25], ["Mg", "4e", 0, 0.5914, 0.25], ["Si", "8f", 0.2138, 0.0944, 0.7702], ["O", "8f", 0.115, 0.4116, 0.1424], ["O", "8f", 0.1389, 0.2521, 0.6766], ["O", "8f", 0.1481, 0.0208, 0.0075]], "relaxed_in": "revPBE+D3", "starting_structure": "a measured one from the Crystallography Open Database", "before_relaxation": {"space_group": "C2/c", "cell": {"a": 9.74, "b": 8.917, "c": 5.25, "beta": 105.87}, "sites": [["Ca", "4e", 0, 0.1985, 0.25], ["Mg", "4e", 0, 0.5919, 0.25], ["Si", "8f", 0.2138, 0.0932, 0.7706], ["O", "8f", 0.1155, 0.4131, 0.1419], ["O", "8f", 0.1391, 0.2502, 0.6822], ["O", "8f", 0.1493, 0.0174, 0.0046]]}}, "values": {"volume_Å3_per_atom": 11.03, "density_g_per_cm3": 3.26, "formation_energy_eV_per_atom": -2.939, "band_gap_eV": 5.31, "least_direct_gap_eV": 5.31, "magnetic_order": "none"}, "measured": ["Measured at an unlisted temperature: a = 9.740 Å, b = 8.917 Å, c = 5.250 Å and β = 105.87° (Thompson and Downs, American Mineralogist, 2007; COD 1000007). The relaxed volume is 0.6% larger. In the measured cell, the relaxed fractional coordinates put every atom within 0.04 Å of its measured place."], "notes_on_the_results": {"notes": ["Relaxed CaMgSi₂O₆: space group C2/c, 20 atoms in the primitive cell, 11.03 Å³ per atom, 3.26 g/cm³", "Neighbours: Ca has 8 O at 2.34 to 2.68 Å. Mg has 6 O (2 at 2.05, 2 at 2.07 and 2 at 2.12 Å) [MgO₆ octahedron, angles 82 to 94°]. Si has 4 O at 1.60 to 1.70 Å [SiO₄ tetrahedron, angles 103 to 118°]. O1 has 1 Si at 1.61 Å, 2 Mg at 2.07 and 2.12 Å and 1 Ca at 2.36 Å. O2 has 1 Si at 1.60 Å, 1 Mg at 2.05 Å and 1 Ca at 2.34 Å. O3 has 2 Si at 1.68 and 1.70 Å (135° apart) and 2 Ca at 2.58 and 2.68 Å. The shortest Mg–Mg distance is 3.09 Å, Ca–Si 3.10 Å, Si–Si 3.12 Å, Mg–Si 3.22 Å and Ca–Mg 3.23 Å.", "Formation energy: −2.939 eV per atom, from fcc Ca (space group Fm-3m), hcp Mg (space group P6_3/mmc), Si (space group Fd-3m) and O₂ molecules.", "Magnetism: no moments survive from a start with parallel spins.", "Band gap (revPBE+D3): 5.31 eV, direct, at Γ. The valence bands are as high at a point near k = (0, 0.25, 0), to within 0.01 eV. Here k is in the reciprocal axes of the conventional cell."]}, "run_times": {"this_calculation": ["revPBE+D3 single point, 2 runs (20 atoms): 10 s (168 k-points) and 23 s (45 k-points, spin-polarised) on 4 vCPUs.", "revPBE+D3 relaxation (20 atoms, 45 k-points, 9 steps): 59 s on 4 vCPUs (AMD EPYC).", "revPBE+D3 single point with band energies (20 atoms, 45 k-points, bands at 105 k-points): 6 s on 16 vCPUs (AMD EPYC).", "revPBE+D3 single point with band energies (20 atoms, 45 k-points, bands at 15 k-points): 11 s on 4 vCPUs (Intel Xeon).", "s-dftd3, D3 dispersion energies at several volumes (20 atoms): 1 s on 4 vCPUs (AMD EPYC).", "Together these used 8.5 vCPU-minutes."]}}